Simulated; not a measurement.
{"formula": "Ge4Se3S", "space_group": "P-1", "property": "point defect", "of": {"defect": "S vacancy"}, "method": {"name": "DD-RSH-CAM supercell at one k-point, with the atoms relaxed from where r²SCAN+rVV10 left them after a search in PBEsol, and corrected for its size, with r²SCAN+rVV10's changes of energy in a larger supercell of 144 atoms", "program": "VASP 6.6.1, with our DFT code for the band gap and the permittivities, and pydefect 0.10.1 for the correction", "known_error": "Seven anion vacancies' levels were 0.2 eV from measured ones on average; those tests had no larger supercell and no relaxation in the hybrid."}, "notes": ["Charges from +2 to −2 were calculated, in a supercell of 64 atoms whose images lie 11.8 Å apart. There, at one mean-value k-point, away from Γ, VASP relaxed 15 defect structures with PBEsol, and then, with r²SCAN+rVV10, the best at each charge that the defect held. A relaxation stops, often at its first step in the second functional, once it is predicted to gain under 4 meV more in the first or 8 meV in the second, and that gain is counted. One that runs out of steps may have up to 50 meV left. The size correction (after Kumagai and Oba) uses a static permittivity of 17 to 22 by axis.", "Only the nearest neighbours are listed, so longer bonds may be left out.", "The remaining notes are on the crystal's structure and ground state.", "The gap in r²SCAN+rVV10 is typically 20 to 30% too narrow, by our tests."], "caution": "Some of these results are doubtful; see the notes after them.", "values": {"host_band_gap_eV": 1.45, "stable_charges": [2, 0, -1, -2], "transition_levels": [{"charges": "+2/0", "above_valence_band_eV": 0.52, "below_conduction_band_eV": 0.93}, {"charges": "0/-1", "above_valence_band_eV": 0.91, "below_conduction_band_eV": 0.54}, {"charges": "-1/-2", "above_valence_band_eV": 0.98, "below_conduction_band_eV": 0.47}]}, "structure": {"cell": {"a": 5.877, "b": 5.877, "c": 11.481, "alpha": 101.78, "beta": 102.24, "gamma": 100.62}, "sites": [["Ge", "2i", 0.1279, 0.2457, 0.1247], ["Ge", "2i", 0.2415, 0.6162, 0.6207], ["Ge", "2i", 0.244, 0.8698, 0.3799], ["Ge", "2i", 0.3624, 0.255, 0.8678], ["Se", "2i", 0.2074, 0.6968, 0.1511], ["Se", "2i", 0.2975, 0.8065, 0.8499], ["Se", "2i", 0.3034, 0.2988, 0.3547], ["S", "2i", 0.1889, 0.2113, 0.6501]], "relaxed_in": "r²SCAN+rVV10", "starting_structure": "an ordered model of a disordered alloy, made by putting other elements into a structure from the Materials Project or the Crystallography Open Database and relaxing it with the learned potential PET-OMat"}, "ground_state": {"method": "r²SCAN+rVV10", "program": "our DFT code", "energy_above_hull_meV_per_atom": 31, "magnetic_order": "none"}, "notes_on_the_results": {"notes": ["VASP then relaxed the perfect cell and five of the defect's structures in DD-RSH-CAM, on the same lattice but without dispersion forces. The perfect cell's atoms moved by up to 0.03 Å, which gained 0.08 eV, and the defect's structures were given the same moves beforehand. The valence-band top is the perfect cell's highest level, moved by r²SCAN's step from its k-point to the true top. The gap of 1.45 eV is DD-RSH-CAM's by our DFT code on r²SCAN's structure, plus the 0.04 eV by which relaxing widened it at the cell's k-point. DD-RSH-CAM's share of exact exchange falls from 100% at short range to 8% at long range, which is the inverse of the crystal's electronic permittivity, and is half way between at 0.4 Å.", "With r²SCAN+rVV10, VASP also relaxed the states that are stable or nearly so in a larger supercell, of 144 atoms whose images lie 15.6 Å apart, and corrected them likewise. That changed their energies by −0.01 eV at +2, +0.01 eV at +1, +0.05 eV at 0, −0.03 eV at −1 and −0.09 eV at −2. DD-RSH-CAM wasn't run in that cell, and its energies at those charges are given the same changes.", "As the Fermi level rises through the gap, the defect's charge goes from +2 to 0, then −1, then −2. (+2/0) lies 0.52 eV above the valence-band top and 0.93 eV below the conduction-band bottom. It takes more than one electron at once (negative U), and there the charge +1 lies 0.18 eV higher. (0/−1) lies 0.91 eV above the valence-band top and 0.54 eV below the conduction-band bottom. (−1/−2) lies 0.98 eV above the valence-band top and 0.47 eV below the conduction-band bottom.", "Counting from the valence-band top, the study from r²SCAN+rVV10's energies, in HSE06's gap of 1.5 eV, has (+2/0) at 0.36 eV; (0/−1) at 0.81 eV; (−1/−2) at 0.91 eV. That puts (+2/0) 1.09 eV, (0/−1) 0.65 eV and (−1/−2) 0.54 eV below HSE06's conduction-band bottom.", "At a charge of +2, one Ge atom nearby moves 1.0 Å away from the site, and then has 3 Se at 2.53 to 2.63 Å, while 2 other Ge atoms move 0.7 Å away from the site. At a charge of 0, one Ge atom nearby moves 1.7 Å towards the site, and then has 2 Se at 2.48 to 2.61 Å and 2 Ge at 2.61 to 2.78 Å. At a charge of −1, with one unpaired electron and 39% of the atoms' spin on one Ge, one Ge atom nearby moves 1.8 Å towards the site, and then has 1 Se at 2.55 Å and 2 Ge at 2.56 to 2.68 Å. At a charge of −2, one Ge atom nearby moves 1.8 Å towards the site, and then has 2 Ge at 2.57 to 2.61 Å and 1 Se at 2.64 Å.", "The defect's own relaxation in DD-RSH-CAM gained 0.02 eV at +2, 0.02 eV at +1, 0.02 eV at 0, 0.04 eV at −1 and 0.02 eV at −2.", "The following capture's numbers are only for information, and aren't settled, since one of its two states isn't counted as stable. At a charge of +2 the defect can capture an electron from the conduction-band bottom, which frees 0.75 eV. The atoms then rearrange, by 21.8 amu^½ Å in mass-weighted distance, and give 0.38 eV to phonons, so the emission peaks at 0.36 eV. Of that relaxation, 0.02 eV is the correction for the cell's size, mostly for the ions' polarisation beyond it. The motion and its forces are only those within the cell. An atom moves by 1.5 Å or more, so that distance is too long if a like site lies nearer. By the forces that set off that motion, the phonons' mean energy is 8 meV, and so the Huang–Rhys factor is 50. That makes the band 0.13 eV wide at half its height in the cold, and 0.33 eV at 300 K. The two states' parabolas cross 0.09 eV up, which is the classical barrier to capture without light. Any error in DD-RSH-CAM's gap passes into these energies. This capture is at the level (+2/+1), 0.70 eV above the valence-band top and 0.75 eV below the conduction-band bottom. That isn't among the levels above, since the state at a charge of +1 misses being stable by 0.18 eV where it comes nearest. In that state, with one unpaired electron and 48% of the atoms' spin on two Ge, one Ge atom nearby moves 1.6 Å towards the site, and then has 2 Se at 2.43 to 2.55 Å and 2 Ge at 2.72 to 2.97 Å.", "The charge −1 is stable by only 0.03 eV, which is within this method's error, so it may not be stable at all."]}, "run_times": {"this_property": ["Our DFT code, r²SCAN DFPT permittivity and Born charges with their ground state (16 atoms, 84 k-points, 216-point k-mesh for the density and further k-points of its own for the field's response): 14 s on one H100 GPU.", "Our DFT code, RPA@r²SCAN dielectric matrix at one q-point with its ground state (16 atoms, 2 k-points, 1,537 empty bands, 150 eV screening cutoff): 32 s on 16 vCPUs (AMD EPYC).", "Our DFT code, DD-RSH-CAM single point (16 atoms, 60 k-points): 3.9 min on 32 vCPUs (AMD EPYC).", "Our DFT code, DD-RSH-CAM's screened stand-in single point with band energies (16 atoms, 60 k-points, bands at 9 k-points): 11 min on 32 vCPUs (Intel Xeon).", "Our DFT code, r²SCAN single point (16 atoms, 32 k-points): 13 s on 4 vCPUs (AMD EPYC).", "Our DFT code, r²SCAN single point (16 atoms, 140 k-points): 18 s on 16 vCPUs (AMD EPYC).", "Our DFT code, r²SCAN single point with band energies, 3 runs (16 atoms): from 8 s (60 k-points, bands at 4 k-points) to 20 s (32 k-points, bands at 133 k-points) on 16 vCPUs (AMD EPYC), summing to 41 s.", "Our DFT code, r²SCAN single point with band energies (16 atoms, 32 k-points, bands at 15 k-points): 17 s on 4 vCPUs (AMD EPYC).", "Our DFT code, HSE06 single point with band energies (16 atoms, 60 k-points, bands at 9 k-points): 6.8 min on 32 vCPUs (AMD EPYC).", "Our DFT code, r²SCAN DFPT Γ-point phonons, permittivity and Born charges with their ground state (16 atoms, 84 k-points, 216-point k-mesh for the density and further k-points of its own for the field's response): 7.6 min on 16 vCPUs (AMD EPYC).", "pydefect, finite-size charge corrections, 25 runs: 2 to 3 s each on 4 vCPUs, summing to 57 s.", "Its runs, timed or not, include those on the perfect crystal, and the semilocal search for the defect's structures."]}}